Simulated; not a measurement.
{"material": "rutile TiO₂ with 1 Al for Ti and 1 interstitial Li in 8 formula units, in the lowest arrangement found, stress-free", "wanted": "its energy against competing phases", "series": ["rutile TiO₂ with 1 Al for Ti in 8 formula units, made neutral, in the lowest arrangement found, stress-free: what makes it neutral changes", "rutile TiO₂ with n times 1 Al for Ti and 1 interstitial Li, in the lowest arrangement found, stress-free: the share changes", "rutile TiO₂ with 1 M for Ti and 1 interstitial Li in 8 formula units, in the lowest arrangement found, stress-free: M changes"], "method": "Plane-wave PAW DFT in VASP 6.6.1 (a patched build, r10), at 0 K and without spin, in a neutral periodic cell, Ti₇AlLiO₁₆. It has a cutoff of 600 eV, mostly the GW potentials, a correction for Pulay stress, and 16 k-points, moved a quarter of a step off Γ. The learned potential PET-MAD relaxed all 3 distinct arrangements of the added and missing atoms. It then searched for distortions from 40 shaken starts, and PBEsol relaxed its lowest 3 minima and went on from the lowest. Each functional relaxed the atoms and the lattice itself, and went on downhill wherever a vibration at Γ was unstable, alone or with a strain, whose stiffness was taken from the learned potential. So only distortions with this cell's period were tried. Each other phase has its own search and relaxations, in a cell and on a k-mesh of its own. HSE06's energies are for the r²SCAN+rVV10 structures, as PBEsol's on a fine k-mesh plus the hybrid's change from it on a coarse one.", "definitions": "A formula unit is that of the undoped host, TiO₂, with its share of any added or missing atoms. Energies have no zero-point or thermal part, and no surfaces. A cell's framework is the bonds of the cations on Ti's sites, up to 1.3 times each one's mean length. The cell counts as its phase while it keeps most of the ideal framework's bonds, gains few others, and keeps roughly its shape, so it may be tilted, distorted, or rebuilt around a dopant. Coordinations are Hoppe's effective ones.", "known_errors": ["Against measurements, where the first method is judged by marks that were set beforehand.", "The enthalpy from undoped rutile to anatase, brookite and α-PbO₂-type TiO₂, in r²SCAN+rVV10, PBEsol, the LDA and HSE06: 3 changes are off by 169%, 287%, 240% and 305% of their mean size (mark 50%); the sign is right in 0, 0, 0 and 0 of 3 (mark 100%). That misses.", "Every method here puts undoped anatase, brookite and α-PbO₂-type TiO₂ below rutile, though all three are measured to lie above it.", "In four cases, finer k-meshes moved these energies by up to 1.5 meV per formula unit (6% of that difference), and HSE06's by up to 4 meV (1% of that one).", "A doped cell is one arrangement, and not an average over them. So the arrangement, and the cell's shape, can decide the sign of a change, and of a trend with the share.", "The learned potential slightly favours polar forms. Of the first 135 cells that were searched again from another seed, two ended lower, by 1 and 4 meV per formula unit. "], "the anatase phase's energy over the rutile one's, in meV per formula unit": {"r²SCAN+rVV10": -51.9, "PBEsol": -99.8, "LDA": -77.1, "HSE06": -129.6, "methods_agree_on_the_sign": "yes"}, "changes": {"from": "rutile TiO₂, stress-free", "the anatase phase's energy over the rutile one's, in meV per formula unit": {"r²SCAN+rVV10": -47.6, "PBEsol": -37.0, "LDA": -42.5, "HSE06": -38.3, "methods_agree_on_the_sign": "yes"}}, "each_phase_in_r²SCAN+rVV10": {"rutile": {"space_group": "P1", "a_b_c_A": [4.559, 4.667, 2.925], "volume_per_formula_unit_A3": 31.12, "mean_bond_A_and_coordination": {"Ti": [1.945, 5.6], "Al": [1.908, 5.7], "Li": [1.906, 4.7]}, "framework's_bonds": {"ideal": 48, "lost": 0, "new": 0}, "largest_shift_from_an_ideal_site_A": 0.22, "HSE06_gap_eV": 3.72}, "anatase": {"space_group": "P222", "a_b_c_A": [3.788, 3.788, 9.388], "volume_per_formula_unit_A3": 33.67, "mean_bond_A_and_coordination": {"Ti": [1.948, 6.0], "Al": [1.905, 6.0], "Li": [1.88, 4.0]}, "framework's_bonds": {"ideal": 48, "lost": 0, "new": 0}, "largest_shift_from_an_ideal_site_A": 0.07, "HSE06_gap_eV": 3.61}}, "run_times": ["a search with the learned potential PET-MAD, 2 runs (25 atoms): 115 to 167 s each on 16 vCPUs (AMD EPYC).", "PBEsol relaxation in VASP, 7 runs (25 atoms): 143 to 844 s each on 16 vCPUs (AMD EPYC).", "PBEsol forces on displaced atoms in VASP, 14 runs (25 atoms): 638 to 1,398 s each on 16 vCPUs (AMD EPYC, Intel Xeon).", "r²SCAN+rVV10 relaxation in VASP, 2 runs (25 atoms): 785 to 1,282 s each on 16 vCPUs (AMD EPYC, Intel Xeon).", "PBEsol permittivity and Born charges by perturbation theory in VASP, 3 runs (25 atoms): 702 to 1,191 s each on 16 vCPUs (AMD EPYC).", "r²SCAN+rVV10 forces on displaced atoms in VASP, 9 runs (25 atoms): 489 to 956 s each on 16 vCPUs (AMD EPYC, Intel Xeon).", "r²SCAN+rVV10 relaxation under constant forces in VASP, 2 runs (25 atoms): 865 to 1,473 s each on 16 vCPUs (AMD EPYC).", "r²SCAN+rVV10 levels on a fine mesh in VASP (25 atoms): 352 s on 16 vCPUs (Intel Xeon).", "PBEsol relaxation under constant forces in VASP, 2 runs (25 atoms): 219 to 347 s each on 16 vCPUs (AMD EPYC, Intel Xeon).", "PBEsol levels on a fine mesh in VASP, 3 runs (25 atoms): 162 to 381 s each on 16 vCPUs (AMD EPYC, Intel Xeon).", "LDA relaxation in VASP, 2 runs (25 atoms): 160 to 476 s each on 16 vCPUs (AMD EPYC).", "LDA forces on displaced atoms in VASP, 5 runs (25 atoms): 150 to 758 s each on 16 vCPUs (AMD EPYC).", "LDA permittivity and Born charges by perturbation theory in VASP (25 atoms): 638 s on 16 vCPUs (Intel Xeon).", "LDA relaxation under constant forces in VASP, 2 runs (25 atoms): 301 to 322 s each on 16 vCPUs (AMD EPYC).", "LDA levels on a fine mesh in VASP (25 atoms): 270 s on 16 vCPUs (AMD EPYC).", "HSE06 single point in VASP, 2 runs (25 atoms): 430 to 546 s each on 32 vCPUs (AMD EPYC, Intel Xeon).", "dielectric-dependent hybrid single point in VASP (25 atoms): 316 s on 32 vCPUs (Intel Xeon)."]}